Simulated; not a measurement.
{"formula": "BaCa2F", "space_group": "Fd-3m", "property": "electric field gradients and quadrupole couplings", "method": {"name": "r²SCAN+rVV10", "program": "dft", "known_error": "In our tests on 74 crystals, 83 quadrupole couplings of various elements lay typically 10% from the measured ones, and within 25% four times in five, though small ones can be far off."}, "notes": ["The gradients are for atoms at rest. Vzz is the tensor's principal value of largest size. A coupling is the size of eQVzz/h, for the isotope's tabulated quadrupole moment Q (Stone, IAEA, INDC(NDS)-0833, 2021)."], "values": {"sites": {"Ba": {"Vzz_1e21_V_per_m2": 0.0}, "Ca": {"Vzz_1e21_V_per_m2": -4.09, "asymmetry": 0.0, "Vzz_axis": "along ⟨111⟩ (towards a neighbouring F)", "isotope": "43Ca", "quadrupole_coupling_size_MHz": 4.04, "highest_NQR_line_MHz": 0.865}, "F": {"Vzz_1e21_V_per_m2": 0.0}}}, "structure": {"origin_choice": 2, "cell": {"a": 10.689}, "sites": [["Ba", "8a", 0.125, 0.125, 0.125], ["Ca", "16d", 0.5, 0.5, 0.5], ["F", "8b", 0.375, 0.375, 0.375]], "relaxed_in": "r²SCAN+rVV10", "starting_structure": "a calculated one from the Alexandria database"}, "ground_state": {"method": "r²SCAN+rVV10", "program": "dft", "energy_above_hull_meV_per_atom": 80, "magnetic_order": "none"}, "notes_on_the_results": {"notes": ["Among the atoms of Ca, Vzz lies along 4 different directions."]}, "run_times": {"this_property": ["r²SCAN+rVV10 single point with electric field gradients (8 atoms, 11×11×11 k-mesh): 8 s on 16 vCPUs (Intel Xeon).", "r²SCAN+rVV10 single point with electric field gradients (8 atoms, 9×9×9 k-mesh): 28 s on 4 vCPUs (Intel Xeon).", "Together these used 4.0 vCPU-minutes."]}}